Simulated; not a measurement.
{"material": "amorphous SiO₂/largely crystalline HfO₂ with an oxide layer of 50% Ag and 50% Y, at 10.9×10¹⁴ cations/cm²", "family": "thinner and thicker dipole layers between amorphous silica and largely crystalline hafnia", "design": {"dopant": "Ag", "codopant": "Y", "share": 50, "cations": 12}, "added_cations_1e14_per_cm2": {"Ag": 5.44, "Y": 5.44}, "method": "Learned potentials made this structure. NEP89 quenched the two films, and PET-MAD relaxed them, and then, with every mass set to 25 u, melted the middle of the stack at 5000 K, held it at 3200 K for 4.5 ps, cooled it to 1400 K in 9 ps and then to 100 K, and relaxed it. r²SCAN at 500 eV (PAW, Γ point, dipole correction) then relaxed it for up to 12 steps, towards 0.12 eV/Å. Atoms tagged 0 stayed where the potentials put them, and those tagged 2 moved as one body. The undoped stacks' and crystalline oxides' values were calculated beforehand in the DFT code, with the same PAW files. A threshold shift is the vacuum step of a blank, which is the same stack with a layer of HfO₂, less this stack's. The blank's layer has as many cations as this one. What HSE06 adds to the blank is taken from a blank with eight. No cell was tested for whether bonds still join the silica to the hafnia.", "check_against_measurements": "At this dose the method failed its check. With La, Al and Y, mean shifts from the blank were 0.37 V off, where predicting no shift gives 0.29, though the three came out in the measured order. From the stack with no layer, which wasn't the check's zero, they were 0.20 V off. The measured values were interpolated or scaled from other doses, and the other elements and quantities are unchecked at this one. No measured shift was compared for Ag. Measured with Y alone, in other stacks: −0.14 V for 0.1 nm of its oxide, and −0.22 V for 0.7 nm (Zheng et al., IEEE Transactions on Electron Devices, 2022).", "limits": "There is no silicon channel, gate metal or fixed charge, and the layer was put at the interface by hand. The potentials have no explicit long-range electrostatics. PET-MAD's energies favour large dipoles more than r²SCAN's do, so it probably exaggerates differences between layers. The slab's free faces can set its gap. The melt's height is fixed by an assumed volume for each oxide, which the added thickness mostly repeats.", "note": "This is one small glass. Its step scatters from glass to glass by 0.6 to 1.2 V, depending on the layer, so only the mean of many is a prediction. A state's shares are as the DFT code divides it among the atoms, and another division would give other shares.", "zero_of_the_shifts": "The blank only adds HfO₂ to HfO₂, which should shift nothing, yet its vacuum step lies 0.41 ± 0.05 V from that of the stack with no layer, for an unknown cause. So the zero of these shifts is unsure by about that much, and those from the blank were mostly more negative than the measured ones.", "threshold_shift_of_all_cells_V": {"mean": -1.019, "standard_error": 0.088, "cells": 117, "mean_from_the_stack_with_no_layer": -0.579}, "r2SCAN": {"vacuum_step_hafnia_less_silica_eV": -1.475, "slab_gap_eV": 1.7, "highest_filled_state_shares": {"O": 0.51, "Si": 0.01, "Hf": 0.01, "Y": 0.02, "Ag": 0.45}, "lowest_empty_state_shares": {"O": 0.36, "Si": 0.01, "Hf": 0.01, "Y": 0.02, "Ag": 0.59}, "threshold_shift_V": 0.037, "largest_force_left_eV_per_angstrom": 0.111, "dopants": {"Ag": {"effective_coordination_number": 2.95, "oxygen_bond_angstrom": 2.318, "share_of_its_oxygens_on_Si": 0.59, "share_of_its_oxygens_on_Hf": 0.41}, "Y": {"effective_coordination_number": 5.33, "oxygen_bond_angstrom": 2.265, "share_of_its_oxygens_on_Si": 0.38, "share_of_its_oxygens_on_Hf": 0.69}}, "Si_O_Si_bridges": 42, "oxygens_on_one_Si": 12, "O_O_bonds": 0}, "structure_from_the_learned_potentials": {"cell_angstrom": [10.5, 10.5, 30.0], "elements": "O Si Si O O Si Si O O Si O O O O O O Si Si O O O O O Si O O O O O Si O O Si Si Si O O O O O Si O Si O O Si O Si O O O O O O Si Si Si O Si O Si O O O O O Si Si Si O O O O O Hf O O O O O Hf O Hf O Hf O O O O Hf O O O O O Hf O Hf Hf O Hf O O Hf Hf O O O O Hf O O Hf O O Hf Hf O Hf Hf O Hf Hf O O O Hf O O O O Hf O Hf O O Hf Hf O O O O O O Y O O Y Ag O O Y Ag O O O Ag O Y Ag Ag Y Y O O Ag O O", "tags": "100010010110110111110011000011111010011100101100100110011100101100100111222212212121221211222221122221211212112212211212111111212112211222111111111111111111111111111111", "positions_angstrom": [[1.999, 2.855, 10.836], [0.858, 0.258, 6.599], [0.683, 7.931, 6.251], [0.767, 7.976, 7.881], [5.022, 2.774, 11.79], [5.648, 7.048, 6.506], [1.409, 3.101, 6.664], [3.737, 4.13, 9.324], [6.904, 7.275, 5.453], [3.023, 0.338, 14.19], [10.387, 9.73, 12.062], [8.52, 2.298, 8.127], [3.522, 6.772, 18.52], [5.224, 0.199, 11.471], [2.857, 6.079, 7.971], [2.479, 10.297, 12.704], [1.623, 4.255, 11.565], [5.106, 1.619, 10.686], [9.05, 7.564, 11.16], [1.758, 8.964, 10.377], [10.346, 3.455, 6.406], [1.143, 9.414, 5.717], [4.457, 10.386, 14.755], [9.244, 9.175, 11.032], [4.306, 6.373, 5.85], [8.108, 4.556, 6.905], [7.948, 8.412, 7.538], [8.141, 2.042, 5.653], [7.812, 9.817, 11.488], [7.652, 2.603, 9.454], [8.401, 5.132, 11.743], [1.787, 5.442, 10.447], [5.304, 6.691, 11.445], [8.178, 8.204, 5.917], [6.23, 9.504, 11.116], [1.36, 10.481, 8.122], [1.685, 6.778, 5.723], [3.861, 1.592, 9.588], [6.302, 9.26, 9.518], [1.441, 7.953, 13.021], [8.206, 0.493, 6.207], [6.148, 6.028, 7.654], [9.028, 3.673, 11.943], [6.993, 0.261, 7.302], [2.487, 4.508, 12.917], [1.469, 9.227, 12.006], [1.627, 2.932, 8.251], [8.802, 3.104, 6.73], [9.863, 9.475, 9.556], [5.395, 8.51, 7.235], [6.852, 3.969, 9.156], [8.698, 2.711, 10.694], [4.104, 6.606, 10.329], [9.749, 0.4, 6.721], [2.838, 5.842, 6.377], [2.795, 2.804, 9.423], [8.215, 6.29, 10.644], [6.623, 6.441, 10.567], [6.639, 9.308, 7.97], [1.596, 1.596, 6.031], [2.172, 6.512, 17.62], [2.412, 4.269, 6.091], [5.557, 8.25, 11.899], [6.494, 1.57, 9.817], [9.667, 7.594, 5.728], [8.064, 9.692, 5.212], [3.133, 5.625, 9.5], [0.899, 9.18, 8.972], [7.376, 5.182, 8.222], [8.556, 5.92, 9.097], [8.53, 3.044, 13.348], [0.114, 3.993, 12.074], [4.555, 6.61, 22.976], [4.225, 8.359, 24.787], [3.077, 10.11, 24.361], [7.034, 4.86, 24.741], [9.755, 6.495, 15.392], [9.478, 8.362, 24.784], [7.077, 10.113, 22.782], [8.44, 4.785, 20.823], [0.413, 1.36, 23.255], [1.917, 7.602, 16.486], [5.67, 4.859, 23.263], [8.415, 8.407, 20.737], [3.08, 3.109, 24.359], [1.782, 4.865, 24.737], [5.3, 3.446, 16.113], [7.083, 6.604, 22.78], [5.943, 3.252, 18.83], [7.002, 3.142, 20.629], [4.553, 3.11, 22.968], [4.551, 10.112, 22.977], [9.804, 6.613, 22.972], [1.78, 1.36, 24.727], [9.478, 4.865, 24.788], [2.152, 10.083, 20.75], [5.967, 4.924, 21.154], [8.333, 6.61, 24.364], [5.668, 1.362, 23.266], [9.476, 1.356, 24.783], [8.331, 3.111, 24.37], [3.201, 4.346, 19.977], [1.827, 3.114, 22.775], [2.066, 2.938, 20.72], [7.01, 3.216, 17.155], [7.083, 3.11, 22.783], [3.355, 8.519, 20.543], [9.803, 3.114, 22.979], [0.58, 1.284, 21.09], [8.793, 10.244, 16.782], [9.797, 10.11, 22.966], [7.036, 8.359, 24.733], [9.93, 4.791, 19.539], [1.827, 10.107, 22.774], [1.832, 6.609, 22.775], [9.894, 1.48, 19.376], [7.265, 6.602, 20.608], [4.222, 1.364, 24.787], [4.874, 8.353, 19.191], [3.08, 6.609, 24.362], [3.102, 1.287, 20.407], [7.225, 10.231, 20.606], [9.974, 8.409, 19.428], [6.048, 9.999, 18.998], [0.71, 4.851, 21.116], [0.73, 3.123, 19.175], [0.418, 4.864, 23.26], [0.707, 8.373, 21.066], [1.784, 8.362, 24.732], [8.855, 10.193, 19.035], [3.768, 9.559, 17.762], [8.331, 10.109, 24.363], [7.034, 1.364, 24.742], [2.081, 0.08, 17.299], [5.903, 8.299, 21.084], [4.224, 4.856, 24.782], [0.417, 8.363, 23.256], [5.666, 8.361, 23.263], [9.793, 8.51, 17.315], [5.963, 1.396, 21.183], [8.958, 6.565, 19.066], [2.987, 1.973, 14.119], [6.338, 6.972, 18.832], [2.936, 1.794, 17.411], [3.894, 3.676, 17.909], [7.374, 1.273, 16.688], [1.071, 9.987, 19.036], [8.1, 6.979, 16.988], [9.242, 4.516, 14.801], [0.987, 6.446, 18.827], [1.883, 10.282, 15.296], [5.524, 10.415, 16.636], [1.404, 5.262, 14.8], [8.699, 3.172, 18.801], [8.371, 1.495, 20.706], [2.298, 4.991, 16.974], [0.73, 3.145, 16.731], [10.423, 1.06, 17.319], [2.423, 6.413, 20.611], [8.994, 1.098, 13.906], [3.317, 7.01, 13.352], [0.415, 8.271, 15.046], [4.438, 3.634, 13.596], [9.464, 9.909, 14.972], [7.149, 8.985, 16.545], [0.846, 2.524, 14.04], [5.045, 5.762, 12.748], [7.832, 4.876, 16.629]]}, "structure_after_r2SCAN": {"cell_angstrom": [10.5, 10.5, 30.0], "elements": "O Si Si O O Si Si O O Si O O O O O O Si Si O O O O O Si O O O O O Si O O Si Si Si O O O O O Si O Si O O Si O Si O O O O O O Si Si Si O Si O Si O O O O O Si Si Si O O O O O Hf O O O O O Hf O Hf O Hf O O O O Hf O O O O O Hf O Hf Hf O Hf O O Hf Hf O O O O Hf O O Hf O O Hf Hf O Hf Hf O Hf Hf O O O Hf O O O O Hf O Hf O O Hf Hf O O O O O O Y O O Y Ag O O Y Ag O O O Ag O Y Ag Ag Y Y O O Ag O O", "tags": "100010010110110111110011000011111010011100101100100110011100101100100111222212212121221211222221122221211212112212211212111111212112211222111111111111111111111111111111", "positions_angstrom": [[1.95, 2.844, 10.806], [0.858, 0.258, 6.599], [0.683, 7.931, 6.251], [0.767, 7.976, 7.881], [5.116, 2.852, 11.678], [5.648, 7.048, 6.506], [1.409, 3.101, 6.664], [3.709, 4.159, 9.373], [6.904, 7.275, 5.453], [2.954, 0.306, 13.836], [10.448, 9.522, 12.073], [8.52, 2.298, 8.127], [3.324, 6.995, 18.11], [5.251, 0.255, 11.461], [2.857, 6.079, 7.971], [2.516, 10.227, 12.365], [1.557, 4.268, 11.479], [5.122, 1.652, 10.636], [8.927, 7.589, 11.139], [1.79, 8.802, 10.272], [10.346, 3.455, 6.406], [1.143, 9.414, 5.717], [4.276, 10.162, 14.478], [9.239, 9.172, 11.027], [4.306, 6.373, 5.85], [8.108, 4.556, 6.905], [7.948, 8.412, 7.538], [8.141, 2.042, 5.653], [7.837, 9.884, 11.487], [7.629, 2.59, 9.428], [8.357, 5.167, 11.684], [1.667, 5.434, 10.34], [5.203, 6.76, 11.481], [8.178, 8.204, 5.917], [6.248, 9.552, 11.114], [1.36, 10.481, 8.122], [1.685, 6.778, 5.723], [3.857, 1.607, 9.569], [6.335, 9.254, 9.526], [1.615, 7.799, 12.897], [8.206, 0.493, 6.207], [6.148, 6.028, 7.654], [8.966, 3.71, 11.876], [6.993, 0.261, 7.302], [2.443, 4.565, 12.782], [1.542, 9.036, 11.876], [1.627, 2.932, 8.251], [8.802, 3.104, 6.73], [9.881, 9.508, 9.576], [5.395, 8.51, 7.235], [6.852, 3.969, 9.156], [8.651, 2.685, 10.685], [3.987, 6.652, 10.388], [9.749, 0.4, 6.721], [2.838, 5.842, 6.377], [2.787, 2.814, 9.419], [8.093, 6.327, 10.615], [6.5, 6.423, 10.574], [6.639, 9.308, 7.97], [1.596, 1.596, 6.031], [2.043, 6.654, 17.149], [2.412, 4.269, 6.091], [5.56, 8.31, 11.898], [6.479, 1.537, 9.726], [9.667, 7.594, 5.728], [8.064, 9.692, 5.212], [3.077, 5.652, 9.509], [0.899, 9.18, 8.972], [7.376, 5.182, 8.222], [8.506, 5.968, 9.092], [8.401, 3.164, 13.286], [0.055, 3.974, 12.005], [4.288, 6.825, 22.48], [3.958, 8.574, 24.291], [2.81, 10.325, 23.865], [6.767, 5.075, 24.245], [9.548, 6.647, 15.173], [9.211, 8.578, 24.288], [6.81, 10.328, 22.285], [8.142, 4.89, 20.13], [0.146, 1.575, 22.759], [1.819, 7.728, 15.983], [5.402, 5.074, 22.766], [8.158, 8.645, 20.251], [2.812, 3.324, 23.863], [1.515, 5.08, 24.241], [5.07, 3.329, 15.66], [6.816, 6.819, 22.283], [5.797, 3.477, 18.305], [6.615, 3.392, 20.187], [4.286, 3.325, 22.472], [4.284, 10.328, 22.48], [9.537, 6.828, 22.475], [1.513, 1.575, 24.231], [9.21, 5.08, 24.292], [1.902, 10.291, 20.268], [5.682, 5.182, 20.666], [8.066, 6.825, 23.868], [5.401, 1.577, 22.77], [9.208, 1.571, 24.287], [8.064, 3.326, 23.873], [2.988, 4.528, 19.516], [1.56, 3.329, 22.279], [1.822, 3.151, 20.24], [6.877, 3.455, 16.644], [6.816, 3.326, 22.287], [3.104, 8.733, 20.101], [9.536, 3.329, 22.483], [0.288, 1.496, 20.567], [8.571, 10.404, 16.298], [9.53, 10.325, 22.47], [6.769, 8.575, 24.237], [9.744, 5.016, 18.954], [1.56, 10.322, 22.278], [1.565, 6.824, 22.278], [9.705, 1.73, 18.774], [7.041, 6.823, 20.106], [3.955, 1.58, 24.291], [4.624, 8.57, 18.751], [2.812, 6.824, 23.866], [2.848, 1.495, 19.924], [7.013, 10.496, 20.086], [9.726, 8.647, 18.95], [5.815, 10.239, 18.545], [0.442, 5.052, 20.605], [0.577, 3.322, 18.656], [0.151, 5.079, 22.764], [0.461, 8.565, 20.578], [1.517, 8.577, 24.235], [8.638, 10.418, 18.572], [3.535, 9.751, 17.363], [8.064, 10.324, 23.867], [6.766, 1.579, 24.246], [1.843, 0.227, 16.831], [5.657, 8.501, 20.598], [3.957, 5.071, 24.286], [0.15, 8.579, 22.76], [5.398, 8.576, 22.767], [9.593, 8.705, 16.862], [5.71, 1.593, 20.695], [8.738, 6.798, 18.606], [3.011, 1.921, 13.764], [6.121, 7.211, 18.356], [2.73, 1.911, 16.917], [3.692, 3.748, 17.456], [7.232, 1.484, 16.22], [0.835, 10.169, 18.558], [7.749, 7.209, 16.561], [9.021, 4.796, 14.515], [0.801, 6.565, 18.285], [1.662, 10.376, 14.843], [5.308, 10.732, 16.29], [1.231, 5.381, 14.435], [8.745, 3.507, 17.838], [8.056, 1.896, 19.92], [2.271, 5.156, 16.52], [0.325, 3.376, 16.198], [10.254, 1.174, 16.791], [2.174, 6.62, 20.134], [8.8, 1.172, 13.575], [3.621, 7.394, 14.082], [0.193, 8.367, 14.612], [4.382, 3.721, 13.456], [9.168, 9.909, 14.505], [6.89, 9.23, 16.162], [0.812, 2.302, 13.713], [4.956, 5.901, 12.818], [7.145, 5.247, 15.966]]}, "run_times": ["melt and quench of 2 cells with the learned potential PET-MAD, 64 runs (168 atoms): 2,908 to 5,626 s each on 4 vCPUs (AMD EPYC, Intel Xeon).", "r²SCAN relaxation, 120 runs (168 atoms): 112 to 866 s each on 16 vCPUs (AMD EPYC, Intel Xeon).", "HSE06 single point, 4 runs (168 atoms): 666 to 1,757 s each on 16 vCPUs (AMD EPYC, Intel Xeon)."]}